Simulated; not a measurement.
{"formula": "NaV2O5", "space_group": "Pmmn", "property": "a calculation that gave no result", "of": {"calculation": "magnetocrystalline anisotropy", "settings": {"functional": "r2SCAN", "self-consistent": false}}, "method": {"name": "magnetocrystalline anisotropy, for the crystal as relaxed in r²SCAN+U (U = 1 eV on V)", "program": "dft"}, "notes": ["The remaining notes are on the crystal's structure and ground state.", "r²SCAN+U can choose the wrong magnetic order, or give one to a crystal that really has none.", "A U can give moments to a compound with one d electron that really has none, as it does the metal SrVO₃, and VO₂, whose ions really pair."], "structure": {"origin_choice": 2, "cell": {"a": 3.591, "b": 11.263, "c": 4.814}, "sites": [["Na", "2a", 0.25, 0.25, 0.1385], ["V", "4e", 0.25, 0.5989, 0.3915], ["O", "2b", 0.25, 0.75, 0.519], ["O", "4e", 0.25, 0.0721, 0.4863], ["O", "4e", 0.25, 0.6162, 0.0596]], "relaxed_in": "r²SCAN+U (U = 1 eV on V)", "starting_structure": "a measured one from the Crystallography Open Database"}, "ground_state": {"method": "r²SCAN+U", "program": "dft", "energy_above_hull_meV_per_atom": 0, "magnetic_order": "antiferromagnetic"}, "notes_on_the_results": {"notes": ["The anisotropy is not settled, since second variation couldn't be solved, and self-consistent runs alone aren't made for an order of so low a symmetry. The finest k-mesh has 40 points, with a smearing of 0.05 eV."]}, "run_times": {"this_calculation": ["r²SCAN single point with force-theorem magnetic anisotropy, stopped by an error (32 atoms, 40 k-points, spin-polarised): 70 s on 16 vCPUs (AMD EPYC).", "r²SCAN single point (32 atoms, 40 k-points, spin-polarised): 30 s on 16 vCPUs (AMD EPYC).", "pymatgen, Ewald sums of magnetic dipoles: 1 s on 4 vCPUs (AMD EPYC).", "Together these used 27 vCPU-minutes."]}}